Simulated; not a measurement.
{"formula": "Sc2PdCuGa4", "space_group": "Amm2", "property": "relaxed structure and formation energy", "method": {"name": "r²SCAN", "program": "dft", "known_error": "On alloys and other crystals with few anions or none in our tests, it missed measured formation enthalpies by 0.05 eV per atom and volumes by 1.5% on average. Its competing phases and elements may have used any of our builds. Put on one zero, their energies agreed within 0.13 meV per atom in nine of ten, but about one magnetic run in fifty ended in another state."}, "notes": ["A learned potential took the relaxation's first steps, and DFT finished it. No distortion of lower symmetry was looked for, except any that an order of spins or orbitals brings, so the crystal may be unstable against one.", "The hull is built from a list of measured and predicted phases of these elements, in the same method. Most of those were relaxed by a learned potential and then loosely by DFT, which in a few left the potential's cell as it was.", "In our tests the cohesive energies of 22 transition metals missed by 0.4 eV per atom on average, and a compound carries its elements' errors in proportion.", "The states at the Fermi level are averaged over about 0.1 eV.", "A label such as Sc1 counts that element's sites, in the structure's order.", "The formation energy is relative to hcp Sc (ferromagnetic in r²SCAN, unlike the real metal; the moments lower that metal by about 40 meV per Sc atom), fcc Pd (ferromagnetic in r²SCAN, unlike the real metal; the moments lower that metal by about 10 meV per Pd atom), fcc Cu and α-Ga.", "Our list of phases has no other structure of this formula, so none was compared."], "structure": {"cell": {"a": 6.405, "b": 4.183, "c": 9.737}, "sites": [["Sc", "2a", 0, 0, 0], ["Sc", "2b", 0.5, 0, 0.1642], ["Pd", "2a", 0, 0, 0.2859], ["Cu", "2b", 0.5, 0, 0.8786], ["Ga", "4c", 0.2051, 0, 0.7107], ["Ga", "4c", 0.3036, 0, 0.4542]], "relaxed_in": "r²SCAN", "before_relaxation": {"source": "a calculated one from the Open Quantum Materials Database", "space_group": "Amm2", "cell": {"a": 6.495, "b": 4.194, "c": 9.832}, "sites": [["Sc", "2a", 0, 0, 0], ["Sc", "2b", 0.5, 0, 0.1581], ["Pd", "2a", 0, 0, 0.2842], ["Cu", "2b", 0.5, 0, 0.8744], ["Ga", "4c", 0.2067, 0, 0.708], ["Ga", "4c", 0.3028, 0, 0.451]]}}, "values": {"formation_energy_eV_per_atom": -0.663, "energy_above_hull_meV_per_atom": 4, "cohesive_energy_eV_per_atom": 4.09, "band_gap_eV": 0.0, "states_at_fermi_level_per_eV_per_atom": 0.29, "unenhanced_sommerfeld_coefficient_mJ_per_K2_per_mol_of_atoms": 0.67, "density_g_per_cm3": 6.86, "volume_Å3_per_atom": 16.31, "magnetic_order": "none", "dimensions_of_bonding": 3, "is_polar": true, "nearest_neighbours_Å": {"Cu–Ga": 2.5, "Ga–Ga": 2.52, "Pd–Ga": 2.54, "Sc–Cu": 2.78, "Sc–Pd": 2.78}, "neighbours": {"Sc1": "3 Pd (1 at 2.78 and 2 at 2.95 Å), 10 Ga (4 at 2.89, 2 at 3.11 and 4 at 3.21 Å), 2 Cu at 3.41 Å and 2 Sc at 3.58 Å", "Sc2": "3 Cu (1 at 2.78 and 2 at 2.96 Å), 10 Ga (4 at 2.85, 2 at 3.09 and 4 at 3.18 Å), 2 Pd at 3.41 Å and 2 Sc at 3.58 Å", "Pd": "6 Ga (2 at 2.54 and 4 at 2.58 Å) and 3 Sc (1 at 2.78 and 2 at 2.95 Å)", "Cu": "6 Ga (2 at 2.50 and 4 at 2.55 Å) and 3 Sc (1 at 2.78 and 2 at 2.96 Å)", "Ga1": "1 Cu at 2.50 Å, 2 Ga at 2.58 and 2.63 Å, 2 Pd at 2.58 Å and 5 Sc (2 at 2.85, 1 at 3.11 and 2 at 3.21 Å)", "Ga2": "2 Ga at 2.52 and 2.58 Å, 1 Pd at 2.54 Å, 2 Cu at 2.55 Å and 5 Sc (2 at 2.89, 1 at 3.09 and 2 at 3.18 Å)"}, "shortest_distances_of_other_pairs_Å": {"Pd–Cu": 3.93}, "lowest_mixture_of_other_formulas": [{"formula": "Sc3PdGa5", "space_group": "P-62m", "share_of_atoms": 0.525, "formation_energy_eV_per_atom": -0.79, "structure_is_by_analogy": true}, {"formula": "ScPdGa2", "space_group": "Cmcm", "share_of_atoms": 0.267, "formation_energy_eV_per_atom": -0.793, "structure_is_by_analogy": true}, {"formula": "ScCu6Ga6", "space_group": "Immm", "share_of_atoms": 0.108, "formation_energy_eV_per_atom": -0.277, "structure_is_from": "Alexandria"}, {"formula": "Cu3Ga", "space_group": "P6_3/mmc", "share_of_atoms": 0.1, "formation_energy_eV_per_atom": -0.105, "structure_is_from": "the Materials Project"}], "energy_above_that_mixture_meV_per_atom": 4}, "notes_on_the_results": {"notes": ["The relaxed crystal is itself among the listed phases, one from OQMD.", "No lower state came from starting with parallel spins."]}, "run_times": {"relaxation_and_ground_state": ["The learned potential PET-MAD, first guess at the structure, which DFT may not use (8 atoms): 16 s on 4 vCPUs (AMD EPYC).", "r²SCAN single point, 5 runs (8 atoms): from 11 s (240 k-points, light settings) to 35 s (750 k-points) on 4 vCPUs (AMD EPYC), summing to 1.7 min.", "r²SCAN relaxation, 2 runs (8 atoms): 11 s (288 k-points, 5 steps) and 17 s (750 k-points, 4 steps) on 16 vCPUs (AMD EPYC).", "r²SCAN single point with band energies (8 atoms, 320 k-points, bands at 286 k-points): 17 s on 16 vCPUs (AMD EPYC).", "Together these used 20 vCPU-minutes."]}}